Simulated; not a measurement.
{"material": "amorphous Sn₆₈In₃₂ oxide", "family": "amorphous oxide semiconductors", "design": {"base": "Sn", "second": "In", "second_percent": 32, "third": null, "third_percent": 0, "fourth": null, "fourth_percent": 0}, "nominal_atomic_percent": {"In": 11.27, "O": 64.79, "Sn": 23.94}, "method": "One cell of this glass, which learned potentials quenched from the melt and DFT then relaxed. One cell's values scatter about the glass's. Springs kept the hot anions from pairing. So fast a quench leaves more disorder than a real glass has, and the composition may really crystallise or unmix. VASP then calculated the cells in r²SCAN+rVV10 at one k-point, without spin. A cell counts as relaxed if no force is over 0.15 eV/Å. A learned potential proposes how the ions follow a strain or a field, and directions in which it slides are pinned. That can leave one cell's modulus a fifth too high. The moduli are Voigt's averages, an upper bound. Neighbours are counted within 1.32 times the cation's usual distance to its three nearest anions, and their means are over the cations. The mean bond length averages each kind of bond's median. The formation energy is from the elements' crystals and molecules, whose runs had their own cutoff and k-meshes, with no correction. The electrons' responses are plain r²SCAN's. ε∞ is from our DFT code, by perturbation theory on a 3×3×3 mesh, with the cells as VASP had relaxed them. The ions' part of κ is VASP's, with Born charges from a finite field at one k-point. The spectrum is VASP's, of independent electrons on a 3×3×3 mesh, with the empty bands raised by HSE06's shift. Tauc's line is fitted where α is 30,000 to 200,000 per cm, and no gap is given where it ends well below the cells' lowest transitions. The index is at 633 nm, from our DFT code's ε∞, with that spectrum's dispersion.", "check_against_measurements": {"summary": "Against measurements on dense films and bulk glasses of oxides and oxynitrides, this method's mean error, and its root-mean-square error in a change, were: density 1% low and 5% (45 cases); Young's modulus 18% low and 21% (29 cases); index 1% high and 3% (34 cases); dielectric constant κ 3% low and 37% (76 cases); Tauc gap 13% low and 23% (31 cases, and 1 with no value). Over amorphous materials of all sorts, they were 1% high and 2% for 50 bond lengths, and 1% high and 13% for 53 coordination numbers. No formation energy or thermal conductivity was compared. Those cases had ε∞ from VASP's finite field at one k-point, so the index and κ with our DFT code's ε∞ haven't been compared with measurements.", "properties": {"density": {"bar": "met", "least_change_taken_as_resolved": "12%"}, "Young's modulus": {"bar": "missed, with an error in a change of 21% (23% among films), against a bar of 11% and 64% for predicting no change", "least_change_taken_as_resolved": "26%"}, "refractive index": {"bar": "missed, with an error in a change of 4.1% among films, against a bar of 3.5% and 19% for predicting no change", "least_change_taken_as_resolved": "7%"}, "dielectric constant κ": {"bar": "missed, with an error in a change of 37% (45% among films), against a bar of 15% and 90% for predicting no change", "least_change_taken_as_resolved": "57%"}, "mean bond length": {"bar": "missed, with an error in a change of 2.7% among films, against a bar of 2% and 22% for predicting no change", "least_change_taken_as_resolved": "4%"}, "mean coordination number": {"bar": "missed, with an error in a change of 13% (15% among films), against a bar of 10% and 69% for predicting no change", "least_change_taken_as_resolved": "17%"}}}, "atoms_in_the_cell": {"In": 12, "O": 66, "Sn": 24}, "density_g_per_cm3": 6.707, "youngs_modulus_gpa": 113.369, "mean_coordination": 5.889, "mean_bond_length_angstrom": 2.1, "formation_energy_ev_per_atom": -1.758, "static_dielectric_constant": 17.054, "refractive_index": 2.152, "bulk_modulus_gpa": 98.465, "shear_modulus_gpa": 43.333, "electronic_dielectric_constant": 4.386, "hse06_gap_between_levels_at_gamma_ev": 2.352, "failures": [], "structure_from_the_learned_potential": {"cubic_cell_side_angstrom": 10.997, "positions_angstrom": {"In": [[7.922, 9.773, 0.219], [1.39, 6.145, 1.558], [0.922, 0.897, 1.452], [8.468, 3.392, 4.756], [5.522, 4.182, 10.229], [2.384, 6.293, 9.09], [8.934, 6.544, 0.65], [2.134, 0.058, 8.968], [6.249, 0.651, 9.11], [10.19, 6.401, 3.745], [3.077, 0.571, 4.154], [0.91, 3.285, 4.522]], "O": [[5.575, 0.125, 0.126], [6.538, 10.77, 7.188], [4.655, 3.993, 6.481], [0.449, 10.164, 5.361], [1.658, 2.325, 2.81], [7.993, 7.455, 5.499], [8.217, 10.909, 9.493], [1.712, 7.987, 4.307], [9.405, 8.317, 10.857], [10.332, 5.637, 1.853], [6.725, 9.633, 4.96], [10.84, 7.219, 5.91], [6.023, 2.666, 8.795], [3.7, 6.52, 5.125], [4.273, 2.84, 0.401], [8.483, 4.442, 7.471], [10.264, 2.421, 5.475], [2.929, 2.05, 8.419], [6.781, 4.765, 5.264], [3.563, 4.647, 9.415], [6.077, 6.115, 10.915], [7.278, 2.316, 6.127], [5.611, 7.29, 3.7], [9.624, 8.355, 3.55], [9.45, 9.763, 6.961], [0.044, 0.934, 8.033], [7.991, 1.023, 0.981], [6.694, 1.315, 3.354], [4.216, 1.551, 2.641], [6.044, 5.345, 8.451], [9.003, 2.752, 2.818], [7.706, 9.821, 2.307], [5.564, 8.315, 7.208], [4.786, 8.642, 1.606], [6.334, 8.831, 10.183], [10.719, 10.618, 0.089], [10.497, 2.18, 0.373], [2.182, 4.302, 0.945], [4.388, 10.527, 8.852], [9.534, 5.1, 5.124], [2.408, 9.707, 10.697], [3.335, 6.641, 2.239], [8.6, 0.432, 4.902], [7.515, 6.901, 2.127], [2.043, 7.255, 7.29], [8.877, 4.761, 10.681], [1.683, 4.321, 6.362], [1.109, 6.852, 10.568], [0.887, 4.123, 9.303], [10.351, 6.09, 8.297], [3.972, 9.67, 4.783], [0.69, 8.236, 1.747], [1.061, 5.347, 3.871], [2.4, 10.025, 7.138], [8.94, 2.582, 9.376], [5.139, 4.718, 2.562], [0.515, 9.334, 8.842], [4.559, 0.893, 5.864], [3.392, 3.736, 4.258], [1.95, 1.656, 5.535], [7.898, 7.496, 8.12], [6.767, 3.277, 0.787], [2.052, 10.425, 2.764], [1.905, 1.346, 10.663], [10.498, 0.098, 2.839], [4.06, 7.594, 9.597]], "Sn": [[7.563, 9.011, 6.797], [7.509, 8.293, 3.64], [8.752, 3.025, 0.761], [4.928, 5.034, 4.605], [4.365, 9.904, 6.843], [5.825, 1.588, 1.448], [0.66, 8.819, 6.953], [0.475, 8.756, 10.779], [6.524, 0.667, 5.29], [3.655, 8.1, 3.617], [5.983, 7.235, 8.982], [9.087, 6.278, 6.776], [8.603, 0.624, 2.883], [3.085, 2.839, 6.638], [4.372, 9.342, 10.722], [9.962, 0.905, 9.728], [5.432, 6.626, 1.721], [1.763, 6.204, 5.593], [9.948, 4.289, 8.993], [2.418, 3.18, 10.15], [3.387, 3.397, 2.268], [6.547, 3.852, 7.222], [0.429, 9.37, 3.42], [10.204, 0.544, 6.183]]}}, "structure_relaxed_by_dft": {"cubic_cell_side_angstrom": 10.936, "positions_angstrom": {"In": [[7.83, 9.756, 0.296], [1.447, 6.015, 1.553], [1.02, 0.717, 1.37], [8.435, 3.414, 4.935], [5.654, 4.206, 10.291], [2.319, 6.229, 9.001], [8.501, 6.357, 0.239], [2.131, 0.029, 8.983], [6.18, 0.699, 9.126], [9.816, 6.268, 3.281], [3.015, 0.536, 4.101], [0.719, 3.189, 4.342]], "O": [[5.652, 0.153, 0.219], [6.402, 10.76, 7.2], [4.528, 4.074, 6.532], [0.38, 10.09, 5.39], [1.681, 2.16, 2.764], [7.843, 7.482, 5.521], [8.131, 10.918, 9.543], [1.697, 7.955, 4.326], [9.253, 8.203, 10.878], [9.823, 5.19, 1.525], [6.653, 9.674, 4.972], [10.754, 7.262, 5.883], [6.094, 2.72, 8.855], [3.55, 6.419, 4.936], [4.439, 2.816, 0.453], [8.392, 4.485, 7.24], [10.207, 2.48, 5.673], [2.936, 2.084, 8.296], [6.685, 4.743, 5.224], [3.653, 4.719, 9.558], [6.26, 6.179, 10.918], [7.154, 2.326, 6.192], [5.563, 7.312, 3.728], [9.505, 8.274, 3.624], [9.324, 9.823, 7.091], [0.254, 0.666, 8.111], [8.063, 1.177, 1.084], [6.778, 1.535, 3.427], [4.283, 1.431, 2.629], [6.046, 5.365, 8.486], [9.297, 2.76, 3.031], [7.661, 9.872, 2.375], [5.49, 8.288, 7.161], [4.897, 8.665, 1.632], [6.287, 8.837, 10.107], [10.65, 10.519, 0.068], [10.427, 2.252, 0.213], [2.166, 4.155, 0.971], [4.322, 10.506, 8.891], [9.474, 5.188, 4.955], [2.343, 9.66, 10.794], [3.333, 6.75, 2.101], [8.594, 0.472, 4.961], [7.57, 6.845, 2.204], [2.091, 7.123, 7.16], [8.694, 4.494, 10.246], [1.551, 4.26, 6.107], [1.093, 6.724, 10.563], [0.994, 4.177, 9.151], [10.311, 6.023, 8.178], [3.956, 9.647, 4.79], [0.482, 7.971, 1.827], [0.89, 5.321, 3.591], [2.412, 9.956, 7.127], [9.218, 2.344, 8.469], [5.025, 4.74, 2.551], [0.609, 9.009, 8.848], [4.478, 0.981, 5.836], [3.428, 3.563, 4.251], [1.814, 1.586, 5.445], [7.852, 7.494, 8.129], [6.917, 3.457, 1.026], [2.078, 10.158, 2.755], [2.038, 1.372, 10.641], [10.511, 0.05, 2.805], [4.011, 7.56, 9.618]], "Sn": [[7.505, 9.035, 6.827], [7.422, 8.317, 3.666], [8.954, 3.308, 1.045], [4.847, 4.987, 4.601], [4.355, 9.92, 6.826], [5.972, 1.668, 1.499], [0.756, 8.736, 6.934], [0.376, 8.591, 10.775], [6.466, 0.736, 5.274], [3.601, 8.127, 3.573], [5.9, 7.265, 8.905], [9.047, 6.33, 6.668], [8.659, 0.693, 2.96], [3.013, 2.798, 6.456], [4.333, 9.323, 10.726], [9.886, 0.922, 9.662], [5.441, 6.629, 1.774], [1.593, 6.155, 5.425], [9.967, 4.152, 8.69], [2.486, 3.185, 10.024], [3.413, 3.248, 2.246], [6.44, 3.893, 7.224], [0.36, 9.236, 3.479], [10.174, 0.585, 6.31]]}}, "run_times": ["r²SCAN response to a field in our DFT code, 4 runs (97 to 102 atoms): 28 to 34 s each on one H100."]}